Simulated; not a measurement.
{"formula": "ReCl6", "space_group": "R-3", "property": "magnetic moments under pressure", "method": {"name": "r²SCAN+rVV10, from cells of slightly less and more volume with the shape and atoms relaxed, at 0 K", "program": "dft", "known_error": "In our tests of r²SCAN on three strongly magnetic metals, the net moment's fall with pressure was within 12% of the measured one in two of them, but three times too small in YFe₂, and in 29 crystals whose d ln m/d ln V was 1 or more, another meta-GGA found no magnetic order in half, and typically differed by a factor of two in the rest."}, "notes": ["Its molecules, chains or layers are only weakly bound to one another, so the modulus, and any slope per GPa, is rough.", "The values leave out spin–orbit coupling.", "The remaining notes are on the crystal's structure and ground state.", "The crystal's molecules are separate and have unpaired electrons, so the run could miss a gap that needs those to stay on their own molecules, or the molecules to distort or pair up.", "Without a U, r²SCAN+rVV10 can turn an insulating oxide or halide with moments into a metal.", "The magnetic orders were compared without spin–orbit coupling, which is strong on Re, and can change which is lowest.", "r²SCAN+rVV10 can give a metal moments that are too large, or that the real one lacks, and can choose the wrong order."], "caution": "The crystal's structure or ground state is in some doubt; see the notes after the results.", "values": {"log_moment_slope_with_log_volume": -0.11, "hydrostatic_bulk_modulus_GPa": 17.9}, "structure": {"cell": {"a": 5.942, "c": 16.279}, "sites": [["Re", "3a", 0, 0, 0], ["Cl", "18f", 0.0049, 0.3163, 0.0806]], "relaxed_in": "r²SCAN+rVV10", "starting_structure": "a calculated one from the Materials Project"}, "ground_state": {"method": "r²SCAN+rVV10", "program": "dft", "energy_above_hull_meV_per_atom": 0, "magnetic_order": "ferromagnetic"}, "notes_on_the_results": {"notes": ["With 2% less and more volume (steps of 0.02 in ln V), and the shape and atoms relaxed, in the same magnetic order, the pressure changes by +0.39 and −0.32 GPa, which is a bulk modulus of 17.9 GPa. Each 1% of volume changes a by 0.34% and c by 0.32%.", "The integral of the spin density's size, which is 0.17 μB per atom, changes by +0.22% when squeezed and by −0.24% when stretched, so d ln m/d ln V is −0.11. The net moment doesn't change.", "The remaining notes are on the crystal's structure and ground state.", "The Re ions lie on a symmetry axis and, by a rough count from the net moment, may have their d level partly filled. Uniform strains that split it led to no clearly lower state, but no run started from a Jahn–Teller distortion that alternates from ion to ion. So r²SCAN+rVV10 could have missed a gap that needs such a distortion, or an order of the orbitals or charges."]}, "run_times": {"this_property": ["r²SCAN+rVV10 relaxation in a fixed cell, 5 runs (7 atoms, 648 k-points, spin-polarised): from 10 s (1 step) to 38 s (3 steps) on 16 vCPUs (Intel Xeon), summing to 1.8 min."]}}